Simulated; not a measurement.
{"formula": "Ca2MnPaO6", "space_group": "P2_1/c", "property": "effective masses", "method": {"name": "r²SCAN+U without spin–orbit coupling or phonons, as the bare bands' conductivity masses, averaged over each edge's carriers at 300 K", "program": "The DFT code and BoltzTraP2 26.3.1", "known_error": "We have no test on magnets or on bands as narrow as its electrons', whose masses depend strongly on the functional and the U, and whose real carriers often hop as small polarons."}, "notes": ["A carrier's mass is the harmonic mean over directions.", "The distance to the next band is the least at one k-point, among the states within 0.1 eV of the edge.", "The masses are averaged over magnetic domains.", "The moments are held in their order, which a real crystal may have lost at 300 K. Another order, even of nearly the same energy, can halve or double a heavy mass.", "Values are capped at 50 mₑ. A heavier mass is only rough, and the interpolation's noise can make it far too light.", "These masses can depend strongly on the U, and with the same U two codes differed by a quarter in one of our tests. Real carriers in such a crystal may hop as small polarons, which are left out.", "In reality an actinide's 5f bands are much changed by spin–orbit coupling and by correlation, which are left out, so the figures for any edge that is made of them are only a rough guide.", "The remaining notes are on the crystal's structure and ground state.", "Few compounds of Pa have been made, so a missing competing phase is likelier than usual.", "In our tests on oxides, the gap in r²SCAN with a U missed measured ones by 0.5 eV on average, and was about as often too wide as too narrow.", "r²SCAN+U can choose the wrong magnetic order, or give one to a crystal that really has none."], "caution": "Some of these results are doubtful; see the notes after them.", "structure": {"cell": {"a": 5.54, "b": 5.639, "c": 9.819, "beta": 119.94}, "sites": [["Ca", "4e", 0.2058, 0.0521, 0.7398], ["Mn", "2a", 0, 0, 0], ["Pa", "2d", 0.5, 0, 0.5], ["O", "4e", 0.133, 0.2245, 0.4419], ["O", "4e", 0.1969, 0.6996, 0.4266], ["O", "4e", 0.3931, 0.0526, 0.2667]], "relaxed_in": "r²SCAN+U (U = 1.7 eV on Mn)", "starting_structure": "a calculated one from the Alexandria database"}, "values": {"electron_mass_mₑ": 4.8, "electron_masses_by_direction_mₑ": {"along b": 3.2, "along a": 3.2, "normal to the ab plane": "over 50"}, "electron_density_of_states_mass_mₑ": 6.6, "effective_density_of_conduction_states_at_300_K_per_cm3": 4.3e+20, "distance_to_the_next_conduction_band_of_its_spin_eV": 0.0, "hole_mass_mₑ": 1.7, "hole_masses_by_direction_mₑ": {"normal to the ab plane": 0.67, "along b": 6.6, "along a": 9.4}, "hole_density_of_states_mass_mₑ": 3.2, "effective_density_of_valence_states_at_300_K_per_cm3": 1.4e+20, "distance_to_the_next_valence_band_of_its_spin_eV": 0.02}, "ground_state": {"method": "r²SCAN+U", "program": "dft", "energy_above_hull_meV_per_atom": 61, "magnetic_order": "antiferromagnetic"}, "notes_on_the_results": {"notes": ["Electrons: 3.19 mₑ along b, 3.23 along a and 230 normal to the ab plane, with a harmonic mean of 4.78. Their density-of-states mass, with all bands and valleys, is 6.65 mₑ. At the edge's own wavevector, the next band of its spin lies 0.02 eV higher. Among the states within 0.1 eV of the edge, that vertical distance falls to zero.", "The gap of these bands, 2.06 eV, is well under HSE06's, 3.48, but HSE06 can overstate the gaps of such compounds, so either may be the nearer.", "The magnetic cell is twice as large as the crystal's primitive cell. That folds the bands, so the next band can be the same one, brought from another wavevector."]}, "run_times": {"this_property": ["r²SCAN+U single point with band energies, 9 runs (40 atoms, 80 k-points, spin-polarised): from 58 s (bands at 50 k-points) to 7.0 min (bands at 160 k-points) on 16 vCPUs, summing to 45 min.", "BoltzTraP2, band interpolation and Boltzmann transport (40 atoms, 8 bands, 670 irreducible k-points): 24 s on 4 vCPUs (Intel Xeon).", "Together these used 12 vCPU-hours."]}}